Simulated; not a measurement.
{"formula": "Mg6Rh5Sn", "space_group": "Immm", "property": "electric field gradients and quadrupole couplings", "method": {"name": "r²SCAN", "program": "dft", "known_error": "In our tests on 74 crystals, 83 quadrupole couplings of various elements lay typically 10% from the measured ones, and within 25% four times in five, though small ones can be far off."}, "notes": ["The gradients are for atoms at rest. Vzz is the tensor's principal value of largest size. A coupling is the size of eQVzz/h, for the isotope's tabulated quadrupole moment Q (Stone, IAEA, INDC(NDS)-0833, 2021). A site's number counts its element's sites in the structure's order.", "Spin–orbit coupling is left out, which can move the gradients at and beside Sn. In our tests it moved some heavy elements' by next to nothing, and Bi's in Bi₂Se₃ by over half."], "caution": "Some of these results are doubtful; see the notes after them.", "values": {"sites": {"Mg1": {"Vzz_1e21_V_per_m2": 0.71, "asymmetry": 0.71, "Vzz_axis": "along a", "isotope": "25Mg", "quadrupole_coupling_size_MHz": 3.43, "highest_NQR_line_MHz": 0.954}, "Mg2": {"Vzz_1e21_V_per_m2": 0.61, "asymmetry": 0.03, "Vzz_axis": "along its bonds to Rh and Sn", "isotope": "25Mg", "quadrupole_coupling_size_MHz": 2.92, "highest_NQR_line_MHz": 0.875}, "Rh1": {"Vzz_1e21_V_per_m2": 9.09, "asymmetry": 0.41}, "Rh2": {"Vzz_1e21_V_per_m2": 2.11, "asymmetry": 0.18}, "Rh3": {"Vzz_1e21_V_per_m2": 1.35, "asymmetry": 0.17}, "Sn": {"Vzz_1e21_V_per_m2": 12.8, "asymmetry": 0.34}}}, "structure": {"cell": {"a": 4.397, "b": 6.547, "c": 13.002}, "sites": [["Mg", "4g", 0, 0.2145, 0], ["Mg", "8l", 0, 0.2702, 0.3237], ["Rh", "2b", 0, 0.5, 0.5], ["Rh", "4i", 0, 0, 0.1715], ["Rh", "4j", 0.5, 0, 0.3506], ["Sn", "2c", 0.5, 0.5, 0]], "relaxed_in": "r²SCAN", "starting_structure": "a calculated one from the Alexandria database"}, "ground_state": {"method": "r²SCAN", "program": "dft", "energy_above_hull_meV_per_atom": 68, "magnetic_order": "none"}, "notes_on_the_results": {"notes": ["At Rh1, Rh2, Rh3 and Sn, a coarser mesh of k-points may change the gradient by up to a quarter, or by 0.04 × 10²¹ V/m² where it is small."]}, "run_times": {"this_property": ["r²SCAN single point with electric field gradients (12 atoms, 1,024 k-points): 13 s on 16 vCPUs (AMD EPYC).", "r²SCAN single point with electric field gradients (12 atoms, 480 k-points): 22 s on 4 vCPUs (AMD EPYC).", "Together these used 4.9 vCPU-minutes."]}}